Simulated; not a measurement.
{"formula": "Sc2Se", "space_group": "Pnma", "property": "relaxed structure and formation energy", "method": {"name": "r²SCAN", "program": "dft", "known_error": "On compounds other than oxides and halides in our tests, it missed measured formation enthalpies by 0.06 eV per atom and volumes by 1.6% on average. Its competing phases and elements may have used any of our builds. Put on one zero, their energies agreed within 0.13 meV per atom in nine of ten, but about one magnetic run in fifty ended in another state."}, "notes": ["A learned potential took the relaxation's first steps, and DFT finished it. No distortion of lower symmetry was looked for, except any that an order of spins or orbitals brings, so the crystal may be unstable against one.", "The hull is built from a list of measured and predicted phases of these elements, in the same method. Most of those were relaxed by a learned potential and then loosely by DFT, which in a few left the potential's cell as it was.", "In our tests the cohesive energies of 22 transition metals missed by 0.4 eV per atom on average, and a compound carries its elements' errors in proportion.", "The states at the Fermi level are averaged over about 0.1 eV.", "A label such as Sc1 counts that element's sites, in the structure's order.", "The formation energy is relative to hcp Sc (ferromagnetic in r²SCAN, unlike the real metal; the moments lower that metal by about 40 meV per Sc atom) and trigonal Se."], "caution": "Some of these results are doubtful; see the notes after them.", "values": {"formation_energy_eV_per_atom": -1.135, "energy_above_hull_meV_per_atom": 89, "cohesive_energy_eV_per_atom": 4.66, "band_gap_eV": 0.0, "states_at_fermi_level_per_eV_per_atom": 0.84, "unenhanced_sommerfeld_coefficient_mJ_per_K2_per_mol_of_atoms": 1.97, "density_g_per_cm3": 4.56, "volume_Å3_per_atom": 20.48, "magnetic_order": "ferromagnetic", "kind_of_order_is_decided_in_this_method": false, "net_moment_μB_per_formula_unit": 0.26, "dimensions_of_bonding": 3, "is_polar": false, "nearest_neighbours_Å": {"Sc–Se": 2.75}, "neighbours": {"Sc1": "4 Se (2 at 2.75 and 2 at 2.80 Å) and 7 Sc at 3.19 to 3.57 Å", "Sc2": "4 Se (2 at 2.77, 1 at 2.82 and 1 at 2.83 Å) and 9 Sc at 3.13 to 3.57 Å", "Se": "8 Sc at 2.75 to 2.83 Å"}, "lowest_mixture_of_other_formulas": [{"formula": "ScSe", "space_group": "P6_3/mmc", "share_of_atoms": 0.667, "formation_energy_eV_per_atom": -1.836, "structure_is_by_analogy": true}, {"formula": "Sc", "share_of_atoms": 0.333}], "energy_above_that_mixture_meV_per_atom": 89}, "structure": {"cell": {"a": 7.28, "b": 3.571, "c": 9.453}, "sites": [["Sc", "4c", 0.0106, 0.25, 0.174], ["Sc", "4c", 0.3365, 0.25, 0.9484], ["Se", "4c", 0.1934, 0.25, 0.6707]], "relaxed_in": "r²SCAN", "before_relaxation": {"source": "a calculated one from the Alexandria database", "space_group": "Pnma", "cell": {"a": 7.301, "b": 3.568, "c": 9.471}, "sites": [["Sc", "4c", 0.01, 0.25, 0.1734], ["Sc", "4c", 0.3362, 0.25, 0.9461], ["Se", "4c", 0.1932, 0.25, 0.6688]]}}, "notes_on_the_results": {"notes": ["Through its 4 Se, Sc1 shares edges with 8 Sc, and corners with 12 Sc (Sc–Se–Sc 73 to 146°). Through its 4 Se, Sc2 shares edges with 6 Sc, and corners with 16 Sc (Sc–Se–Sc 73 to 142°).", "Another structure of this formula, one built by analogy with a form of Sc₂Te, in space group Pnma too but with its atoms arranged differently, lies 63 meV per atom below the crystal. That structure has a formation energy of −1.198 eV per atom and 20.5 Å³ per atom, and is listed with 36 atoms in its primitive cell. On its own mesh of k-points, that structure's gap is zero in r²SCAN (a full calculation may find another magnetic order, and a gap that differs by about 1 eV).", "The ScSe in the mixture lies 33 meV per atom below a measured form, which is in space group Fm-3m (COD 1537916).", "The magnetic order is undecided, since the lowest states are too close to rank with confidence. DFT often gives a metal weak moments that the real one lacks, so this one's may not be real."]}, "run_times": {"relaxation_and_ground_state": ["The learned potential PET-MAD, first guess at the structure, which DFT may not use (12 atoms): 13 s on 4 vCPUs (Intel Xeon).", "r²SCAN single point, 2 runs (12 atoms): 22 s (360 k-points) and 36 s (40 k-points, spin-polarised) on 4 vCPUs.", "r²SCAN single point (12 atoms, 360 k-points, spin-polarised): 45 s on 16 vCPUs (Intel Xeon).", "r²SCAN relaxation, 2 runs (12 atoms, 168 k-points, spin-polarised, 5 steps): 21 to 40 s each on 16 vCPUs.", "r²SCAN relaxation (12 atoms, 360 k-points, 5 steps): 41 s on 4 vCPUs (AMD EPYC).", "r²SCAN single point (12 atoms, 192 k-points, light settings): 17 s on 4 vCPUs (AMD EPYC).", "r²SCAN single point, 7 runs (12 atoms, 192 k-points, spin-polarised, light settings): 11 to 51 s each on 16 vCPUs (AMD EPYC), summing to 3.3 min.", "r²SCAN single point with band energies (12 atoms, 360 k-points, bands at 179 k-points, spin-polarised): 47 s on 16 vCPUs (Intel Xeon).", "Together these used 1.7 vCPU-hours."]}}